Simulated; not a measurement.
{"formula": "Rb2AgAlH6", "space_group": "I4/mmm", "property": "refractive index and optical absorption", "method": {"name": "r²SCAN by independent particles, moved to HSE06's gap, without excitons, local fields, phonons or spin–orbit coupling", "program": "dft", "known_error": "In our tests on 54 crystals with direct gaps over 1.2 eV, it missed the refractive index measured below the gap by 3% on average, while Abbe numbers were about a quarter too high, and absorption near the edge was often only half the measured."}, "notes": ["The onsets share the error of HSE06's gap. In our tests on 80 compounds of Cu or Ag, HSE06 missed the measured gap by 0.35 eV on average, and was usually too narrow.", "Coordinates of k are in the reciprocal axes of the conventional cell.", "The remaining notes are on the crystal's structure and ground state.", "The gap in r²SCAN is typically 20 to 30% too narrow, by our tests."], "caution": "Some of these results are doubtful; see the notes after them.", "values": {"refractive_index_at_long_wavelengths": 2.01, "electronic_permittivity": 4.04, "refractive_index_at_589_nm": 2.12, "refractive_index_at_589_nm_by_polarisation": {"across c": 2.12, "along c": 2.11}, "birefringence_at_long_wavelengths": 0.004, "birefringence_at_589_nm": 0.009, "abbe_number": null, "onset_of_direct_absorption_at_1_per_μm_eV": 3.1, "onset_above_band_gap_eV": 1.01, "onset_of_direct_absorption_at_10_per_μm_eV": 3.29, "direct_absorption_at_589_nm_per_μm": 0, "efficiency_of_an_ideal_solar_cell_0.5_μm_thick_by_direct_absorption_percent": 2.1}, "structure": {"cell": {"a": 6.204, "c": 7.378}, "sites": [["Rb", "4d", 0, 0.5, 0.25], ["Ag", "2a", 0, 0, 0], ["Al", "2b", 0, 0, 0.5], ["H", "4e", 0, 0, 0.2391], ["H", "8h", 0.3031, 0.3031, 0]], "relaxed_in": "r²SCAN", "starting_structure": "a calculated one from the Alexandria database"}, "ground_state": {"method": "r²SCAN", "program": "dft", "energy_above_hull_meV_per_atom": 67, "magnetic_order": "none"}, "notes_on_the_results": {"notes": ["Every transition is moved up by 0.57 eV, which makes the least direct gap 3.10 eV, as in HSE06. The band gap in HSE06 is 2.10 eV, and without phonons nothing is absorbed between the two.", "The transition across r²SCAN's least direct gap, at a point near k = (0.19, 0.19, 0), is weak: its Kane energy 2|p|²/m is 0.68 eV, as a mean over polarisations (1.0 across c and 0.00 along c). The first transition at that point whose mean Kane energy is 1 eV or more lies 2.10 eV higher.", "The polarisations' onsets lie close together: their spread, from where one reaches 1 per μm to where all do, is 0.05 eV.", "Up to 10 eV, the mean ε₂, smoothed by 0.1 eV, has a peak of 7.8 at 5.7 eV.", "The mean index rises by 0.0961 from 656 to 486 nm, for an Abbe number of 11.6, which doesn't count, since with phonons the crystal would absorb some of that light across its indirect gap.", "Sunlight (AM1.5G) offers 12.6 mA/cm² above the band gap of 2.10 eV, of which a film 500 nm thick on a mirror, with no reflection at its front, absorbs 1.3 by direct transitions. With only the radiative loss of a perfect absorber with that gap, a film's efficiency would be 2.1%. With so indirect a gap a real film also absorbs with a phonon's help, as silicon does, and could be far more efficient."]}, "run_times": {"this_property": ["HSE06 single point with band energies, 2 runs (10 atoms, 75 k-points, bands at 1 k-point): 9 s each on 16 vCPUs (Intel Xeon).", "r²SCAN single point with independent-particle optics (10 atoms, 5×5×5 k-mesh, 54 bands, k·p interpolation between the k-points): 32 s on 4 vCPUs (Intel Xeon).", "r²SCAN single point with independent-particle optics (10 atoms, 5×5×5 k-mesh, 1 k-point for the optics, 17 empty bands): 9 s on 4 vCPUs (Intel Xeon).", "Together these used 7.5 vCPU-minutes."]}}